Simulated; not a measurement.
{"material": "amorphous As₅₀Sn₁₅Sb₅Se₃₀", "nominal_atomic_percent": {"As": 50.0, "Sb": 5.0, "Se": 30.0, "Sn": 15.0}, "how_its_cells_were_made": "A learned potential (a NEP) cooled 6 melts of about 100 atoms (starting temperature 1200 K) at 0.7 K/ps, under 0.3 GPa, and another, PET-MAD, annealed them. VASP, in r²SCAN+rVV10 without spin, then relaxed each glass's atoms and volume at 0 K. The melts were cooled under a load, which was chosen to bring six trial glasses near their measured densities. So fast a quench leaves more disorder than a real glass has, and the composition may really crystallise or unmix.", "cell": "Number 3 of 6. One cell's values scatter about the glass's.", "atoms_in_the_cell": {"As": 49, "Sb": 5, "Se": 29, "Sn": 15}, "structure": {"method": "A learned potential's quench, last relaxed in r²SCAN+rVV10 by our DFT code.", "cubic_cell_side_angstrom": 13.864, "positions_angstrom": {"As": [[8.83, 7.78, 12.89], [10.19, 3.28, 3.37], [10.87, 4.74, 1.47], [6.38, 1.15, 3.61], [13.6, 4.75, 10.02], [5.5, 4.58, 10.25], [13.64, 7.1, 2.24], [11.29, 1.12, 2.88], [3.48, 5.82, 9.29], [11.73, 5.63, 11.33], [8.46, 5.56, 5.42], [8.41, 7.49, 3.77], [0.33, 10.18, 0.88], [6.83, 6.04, 7.23], [2.06, 9.2, 3.98], [11.2, 8.1, 13.82], [0.24, 7.92, 13.78], [6.34, 3.72, 8.06], [11.38, 11.62, 0.66], [9.11, 0.14, 2.3], [13.02, 9.43, 2.97], [3.62, 3.24, 13.2], [6.87, 0.86, 13.36], [10.29, 4.26, 7.87], [11.88, 6.22, 4.81], [3.01, 7.93, 0.57], [10.14, 3.06, 13.62], [0.02, 3.34, 3.36], [7.19, 0.85, 5.97], [8.21, 10.91, 0.51], [13.16, 3.89, 1.07], [2.76, 10.15, 1.7], [11.34, 10.2, 12.45], [4.74, 5.98, 5.85], [6.64, 12.25, 5.97], [8.26, 2.11, 1.08], [9.44, 13.0, 0.09], [3.47, 7.42, 7.41], [4.54, 2.44, 11.02], [10.32, 6.5, 6.78], [12.04, 1.69, 0.6], [12.74, 3.78, 7.88], [12.02, 3.77, 4.88], [2.19, 7.01, 2.79], [4.23, 3.64, 6.62], [7.86, 11.12, 4.09], [4.97, 1.68, 0.74], [10.76, 9.49, 1.98], [8.86, 10.15, 12.12]], "Sb": [[3.41, 13.43, 0.25], [5.91, 7.64, 0.07], [13.48, 13.5, 5.3], [12.33, 9.95, 6.41], [5.54, 8.91, 8.28]], "Se": [[5.9, 11.17, 0.16], [0.81, 10.28, 11.35], [6.0, 5.03, 13.77], [0.7, 11.33, 6.32], [12.11, 13.08, 11.43], [3.46, 13.05, 11.57], [12.56, 1.44, 8.29], [0.31, 2.88, 11.36], [2.36, 3.96, 8.16], [3.73, 10.61, 9.0], [7.96, 11.6, 7.86], [1.75, 1.11, 6.07], [4.86, 0.61, 8.23], [1.76, 1.57, 13.75], [8.56, 0.94, 9.82], [5.6, 3.43, 3.89], [4.02, 9.6, 5.22], [11.96, 7.75, 10.28], [11.82, 10.69, 8.85], [6.1, 7.92, 10.6], [4.53, 13.45, 3.79], [0.17, 6.61, 5.82], [6.05, 7.67, 2.73], [9.68, 4.93, 10.12], [0.71, 13.04, 2.95], [2.3, 6.86, 11.02], [8.08, 9.14, 5.43], [9.51, 1.11, 5.64], [10.96, 11.78, 5.23]], "Sn": [[0.66, 8.4, 9.4], [2.39, 1.32, 9.62], [2.27, 1.36, 3.37], [6.52, 12.99, 9.91], [3.53, 10.3, 11.65], [7.43, 2.68, 11.42], [0.12, 12.25, 9.58], [5.42, 10.4, 2.92], [11.63, 1.8, 10.8], [1.89, 4.92, 4.64], [7.37, 4.56, 2.18], [3.59, 12.8, 6.48], [13.62, 13.2, 13.7], [8.82, 7.8, 10.05], [10.31, 13.17, 7.61]]}}, "density": {"method": "The volume that VASP's r²SCAN+rVV10 gave after the learned potential's quench.", "known_error": "It was about 4% under the measured density in 32 chalcogenide glasses and films.", "g_per_cm3": 5.2}, "thermal_conductivity": {"method": "Calculated by the harmonic theory of Allen and Feldman, in r²SCAN+rVV10 without spin, by our plane-wave PAW DFT code. That relaxed the cell's atoms again at its volume, to 0.003 eV/Å, and found its force constants by perturbation theory, at 300 eV and Γ. They were interpolated to 4×4×4 wavevectors. The long-ranged forces of the Born charges are left out in this cell, and the levels there are smeared by 0.05 eV. A mode's diffusivity sums its couplings to the others by the heat flux, and we gave that sum's delta function a Gaussian's standard deviation of 0.4 meV, which is four spacings of the lower half of the modes. The modes have Bose–Einstein statistics, and the structure is frozen at every temperature. Anharmonicity, the long free paths of sound waves, any electrons' heat and a film's interfaces are left out.", "known_error": "It usually reads low, and it failed its check on changes. For about 35 chalcogenide glasses and films at room temperature, it gave a median of about 0.75 of the measured value, and 0.6 to 1.15 for eight in ten. Most bulk selenides read about 0.7, as did Ge₂Sb₂Te₅, the best-measured film, while one laboratory's films and two Te-rich glasses mostly read high. It followed the changes among bulk Ge–Ga–Se glasses, but among like tellurides it did worse than assuming none. Other temperatures are unchecked, and many such glasses soften or crystallise below 600 K.", "at_300_k_w_per_m_k": 0.162, "along_x_y_and_z_at_300_k_w_per_m_k": [0.188, 0.155, 0.143], "by_temperature_w_per_m_k": {"100 K": 0.148, "150 K": 0.156, "200 K": 0.16, "250 K": 0.161, "300 K": 0.162, "400 K": 0.163, "500 K": 0.164, "600 K": 0.164}, "notes_on_the_results": {"cautions": ["Its response to a field was very uneven, or off by over 10% by the program's estimate, so it was run again without the field."]}}, "run_times": ["r²SCAN+rVV10 relaxation, perturbation theory with a field and Allen–Feldman sums in our DFT code (98 atoms): 997 s on 16 vCPUs (AMD EPYC).", "r²SCAN+rVV10 relaxation, perturbation theory and Allen–Feldman sums in our DFT code (98 atoms): 874 s on 16 vCPUs (AMD EPYC)."]}